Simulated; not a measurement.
{"material": "amorphous SiO₂/largely crystalline HfO₂ with an oxide layer of 50% La and 50% Li", "family": "dipole layers between amorphous silica and largely crystalline hafnia", "design": {"dopant": "La", "codopant": "Li", "share": 50}, "added_cations_1e14_per_cm2": {"La": 3.63, "Li": 3.63}, "method": "Learned potentials made this structure. NEP89 quenched the two films, and PET-MAD relaxed them, and then, with every mass set to 25 u, melted the middle of the stack at 5000 K, held it at 3200 K for 4.5 ps, cooled it to 1400 K in 9 ps and then to 100 K, and relaxed it. r²SCAN at 500 eV (PAW, Γ point, dipole correction) then relaxed it for up to 12 steps, towards 0.12 eV/Å. Atoms tagged 0 stayed where the potentials put them, and those tagged 2 moved as one body. The undoped stacks' and crystalline oxides' values were calculated beforehand in the DFT code, with the same PAW files. A threshold shift is the vacuum step of a blank, which is the same stack with a layer of HfO₂, less this stack's.", "check_against_measurements": "This method missed its check: for six elements, differences between mean shifts were 0.32 V off, where 0.25 was allowed and predicting no change gives 0.44. That supports a large change's direction, and not its size. The other quantities are unchecked. No measured shift was compared for Li.", "limits": "There is no silicon channel, gate metal or fixed charge, and the layer was put at the interface by hand. The potentials have no explicit long-range electrostatics. PET-MAD's energies favour large dipoles more than r²SCAN's do, so it probably exaggerates differences between layers. The slab's free faces can set its gap. The melt's height is fixed by an assumed volume for each oxide, which the added thickness mostly repeats.", "note": "This is one small glass. Its step scatters from glass to glass by 0.6 to 1.2 V, depending on the layer, so only the mean of many is a prediction. A state's shares are as the DFT code divides it among the atoms, and another division would give other shares.", "zero_of_the_shifts": "The blank only adds HfO₂ to HfO₂, which should shift nothing, yet its vacuum step lies 0.26 ± 0.05 V from that of the stack with no layer, for an unknown cause. So the zero of these shifts is unsure by about that much, and those from the blank were mostly more negative than the measured ones.", "threshold_shift_of_all_cells_V": {"mean": -0.989, "standard_error": 0.079, "cells": 128, "mean_from_the_stack_with_no_layer": -0.724}, "r2SCAN": {"vacuum_step_hafnia_less_silica_eV": -1.134, "slab_gap_eV": 4.335, "highest_filled_state_shares": {"Si": 0.01, "O": 0.95, "Hf": 0.02, "La": 0.01, "Li": 0.01}, "lowest_empty_state_shares": {"Si": 0.01, "O": 0.4, "Hf": 0.58, "La": 0.01, "Li": 0.0}, "threshold_shift_V": -0.948, "largest_force_left_eV_per_angstrom": 0.108, "dopants": {"La": {"effective_coordination_number": 4.6, "oxygen_bond_angstrom": 2.388, "share_of_its_oxygens_on_Si": 0.84, "share_of_its_oxygens_on_Hf": 0.37}, "Li": {"effective_coordination_number": 3.28, "oxygen_bond_angstrom": 1.976, "share_of_its_oxygens_on_Si": 0.67, "share_of_its_oxygens_on_Hf": 0.53}}, "Si_O_Si_bridges": 37, "oxygens_on_one_Si": 22, "O_O_bonds": 0}, "structure_from_the_learned_potentials": {"cell_angstrom": [10.5, 10.5, 29.0], "elements": "Si Si Si O O Si O Si O O O O O Si O Si O Si O O O Si O O Si O O O O O Si Si Si O Si Si O Si O O O O Si O Si O O O O O Si Si O O O Si Si O O O Si O O Si O O O O O O O O Hf O O O Hf O O O O O O O O O O O Hf Hf O O O O Hf O Hf Hf Hf Hf Hf O O O O Hf O Hf O Hf Hf O O O O Hf O O Hf O Hf Hf Hf O O Hf Hf O Hf Hf O O O O Hf O O O O O O O O O La Li Li O Li O O O La La O Li O La O O", "tags": "1000001001111010101000100000111111001100000110100011111111101111011010001222122122122221111112211121212112121222112111222112211122122121112212211111111111111111", "positions_angstrom": [[6.241, 4.864, 13.238], [4.351, 6.326, 9.069], [2.448, 8.462, 8.22], [2.838, 4.144, 6.38], [7.627, 9.33, 5.522], [5.653, 1.527, 7.969], [5.073, 0.883, 9.324], [7.677, 0.293, 6.216], [6.146, 0.677, 6.65], [2.271, 3.736, 13.281], [8.051, 10.369, 18.107], [3.853, 6.33, 10.565], [2.592, 9.72, 12.661], [7.079, 5.138, 6.322], [8.16, 9.842, 11.956], [1.261, 4.443, 6.63], [1.172, 3.754, 10.956], [0.442, 7.311, 6.57], [4.594, 9.557, 11.028], [1.574, 8.473, 6.836], [0.241, 3.421, 5.828], [9.214, 2.897, 6.145], [7.089, 4.664, 11.843], [8.537, 1.519, 5.486], [8.112, 7.9, 6.152], [5.745, 7.101, 8.91], [7.882, 7.853, 7.773], [10.353, 6.924, 8.021], [9.282, 4.356, 10.208], [0.26, 10.08, 11.468], [0.092, 7.573, 9.488], [9.27, 10.013, 10.812], [8.432, 5.37, 11.241], [0.553, 6.186, 10.284], [7.291, 6.694, 8.762], [4.309, 4.074, 7.058], [4.884, 8.447, 13.385], [7.232, 9.901, 16.693], [3.362, 9.729, 8.568], [4.557, 2.524, 7.37], [8.149, 4.062, 5.76], [8.451, 0.153, 7.634], [8.473, 1.536, 8.503], [9.452, 8.612, 9.953], [3.891, 10.458, 9.886], [7.405, 5.312, 7.914], [1.454, 8.438, 9.5], [3.285, 7.091, 8.134], [7.002, 2.208, 8.572], [9.685, 7.836, 5.718], [4.264, 9.74, 12.667], [0.96, 3.112, 12.56], [7.957, 6.535, 10.192], [4.658, 5.242, 13.05], [10.001, 3.452, 13.107], [1.192, 3.275, 16.214], [2.862, 9.61, 16.003], [9.001, 0.909, 9.938], [9.164, 6.139, 12.436], [4.376, 4.826, 8.493], [1.687, 0.228, 11.765], [6.375, 3.441, 14.019], [1.291, 1.508, 12.662], [0.345, 4.589, 9.788], [0.984, 4.418, 8.249], [2.592, 0.719, 10.511], [1.445, 8.938, 15.597], [9.368, 2.627, 7.743], [7.274, 0.505, 15.554], [7.318, 6.586, 5.588], [1.026, 5.926, 5.992], [5.529, 4.662, 6.132], [1.531, 10.111, 19.364], [3.91, 6.463, 21.692], [6.397, 1.216, 23.451], [3.91, 9.962, 21.694], [6.504, 3.068, 19.249], [6.439, 6.463, 21.494], [1.192, 6.459, 21.515], [5.381, 3.228, 17.654], [6.396, 4.714, 23.448], [3.598, 1.209, 23.512], [5.777, 1.21, 19.756], [8.837, 8.211, 23.514], [1.152, 4.709, 23.471], [6.397, 8.219, 23.444], [9.166, 2.956, 21.7], [0.14, 9.911, 17.958], [6.538, 9.88, 19.401], [1.225, 6.859, 15.744], [5.199, 8.315, 19.816], [2.476, 6.672, 17.533], [8.097, 8.556, 16.319], [6.439, 9.97, 21.49], [2.449, 6.46, 23.095], [5.814, 9.522, 17.504], [1.27, 6.437, 19.301], [4.573, 6.79, 14.622], [10.284, 1.208, 21.995], [9.28, 4.379, 17.907], [7.69, 9.961, 23.079], [2.622, 1.3, 19.409], [1.194, 9.961, 21.514], [5.309, 4.71, 19.88], [10.327, 6.615, 17.7], [2.448, 2.958, 23.094], [10.056, 7.023, 14.773], [10.281, 4.708, 21.997], [7.733, 8.078, 19.3], [7.69, 6.46, 23.081], [2.448, 9.96, 23.095], [9.166, 9.959, 21.698], [0.905, 4.808, 15.753], [0.0, 4.745, 19.79], [6.441, 2.959, 21.492], [1.483, 2.864, 19.489], [3.152, 0.455, 15.2], [8.305, 2.7, 18.467], [7.689, 2.957, 23.081], [3.597, 8.21, 23.511], [5.028, 4.712, 21.975], [4.015, 4.637, 17.612], [6.437, 6.468, 19.431], [1.194, 2.954, 21.512], [3.912, 2.961, 21.696], [9.376, 8.42, 18.122], [3.919, 8.107, 18.114], [2.499, 8.181, 19.576], [5.027, 8.214, 21.973], [5.029, 1.212, 21.975], [5.138, 6.455, 17.914], [1.153, 8.211, 23.472], [8.836, 4.707, 23.512], [2.536, 4.618, 19.124], [10.282, 8.21, 21.997], [7.702, 5.123, 18.866], [0.105, 1.241, 19.918], [10.453, 8.087, 19.868], [1.153, 1.212, 23.472], [8.839, 1.207, 23.513], [2.787, 3.164, 16.549], [9.167, 6.46, 21.702], [3.596, 4.712, 23.51], [8.765, 4.224, 16.019], [4.153, 2.535, 14.541], [1.303, 0.613, 14.657], [6.473, 0.294, 11.808], [2.585, 6.732, 14.232], [9.467, 1.136, 18.427], [2.889, 9.828, 17.644], [0.452, 3.089, 17.715], [6.656, 6.229, 14.098], [2.468, 5.823, 12.124], [8.514, 2.428, 14.779], [4.36, 5.164, 15.739], [9.848, 5.118, 14.379], [0.478, 2.129, 15.343], [8.328, 7.903, 13.769], [4.912, 0.683, 12.996], [3.975, 8.338, 15.967]]}, "structure_after_r2SCAN": {"cell_angstrom": [10.5, 10.5, 29.0], "elements": "Si Si Si O O Si O Si O O O O O Si O Si O Si O O O Si O O Si O O O O O Si Si Si O Si Si O Si O O O O Si O Si O O O O O Si Si O O O Si Si O O O Si O O Si O O O O O O O O Hf O O O Hf O O O O O O O O O O O Hf Hf O O O O Hf O Hf Hf Hf Hf Hf O O O O Hf O Hf O Hf Hf O O O O Hf O O Hf O Hf Hf Hf O O Hf Hf O Hf Hf O O O O Hf O O O O O O O O O La Li Li O Li O O O La La O Li O La O O", "tags": "1000001001111010101000100000111111001100000110100011111111101111011010001222122122122221111112211121212112121222112111222112211122122121112212211111111111111111", "positions_angstrom": [[6.388, 5.052, 13.248], [4.351, 6.326, 9.069], [2.448, 8.462, 8.22], [2.838, 4.144, 6.38], [7.627, 9.33, 5.522], [5.653, 1.527, 7.969], [5.071, 0.893, 9.313], [7.677, 0.293, 6.216], [6.146, 0.677, 6.65], [2.434, 3.789, 13.222], [8.378, 10.747, 18.028], [3.872, 6.345, 10.57], [2.704, 9.919, 12.732], [7.079, 5.138, 6.322], [8.292, 9.909, 11.99], [1.261, 4.443, 6.63], [1.259, 3.806, 10.944], [0.442, 7.311, 6.57], [4.554, 9.569, 11.004], [1.574, 8.473, 6.836], [0.241, 3.421, 5.828], [9.214, 2.897, 6.145], [7.183, 4.783, 11.844], [8.537, 1.519, 5.486], [8.112, 7.9, 6.152], [5.745, 7.101, 8.91], [7.882, 7.853, 7.773], [10.353, 6.924, 8.021], [9.345, 4.393, 10.242], [0.362, 10.09, 11.458], [0.101, 7.588, 9.484], [9.366, 10.057, 10.807], [8.529, 5.462, 11.239], [0.602, 6.217, 10.278], [7.291, 6.694, 8.762], [4.309, 4.074, 7.058], [5.109, 8.725, 13.37], [7.554, 10.198, 16.653], [3.362, 9.729, 8.568], [4.557, 2.524, 7.37], [8.149, 4.062, 5.76], [8.451, 0.153, 7.634], [8.473, 1.536, 8.503], [9.486, 8.664, 9.94], [3.882, 10.487, 9.87], [7.405, 5.312, 7.914], [1.462, 8.45, 9.495], [3.285, 7.091, 8.134], [7.002, 2.208, 8.572], [9.685, 7.836, 5.718], [4.378, 9.937, 12.619], [1.072, 3.215, 12.548], [8.039, 6.578, 10.149], [4.792, 5.367, 13.087], [10.175, 3.69, 13.152], [1.528, 3.572, 16.23], [3.143, 9.9, 15.989], [9.052, 0.938, 9.93], [9.268, 6.283, 12.395], [4.376, 4.826, 8.493], [1.742, 0.323, 11.788], [6.593, 3.675, 14.095], [1.246, 1.598, 12.647], [0.398, 4.624, 9.796], [0.984, 4.418, 8.249], [2.61, 0.794, 10.499], [1.71, 9.232, 15.632], [9.368, 2.627, 7.743], [7.556, 0.761, 15.475], [7.318, 6.586, 5.588], [1.026, 5.926, 5.992], [5.529, 4.662, 6.132], [1.904, 10.473, 19.337], [4.34, 6.855, 21.676], [6.827, 1.608, 23.435], [4.34, 10.354, 21.677], [6.898, 3.456, 19.237], [6.869, 6.855, 21.478], [1.622, 6.851, 21.499], [5.777, 3.608, 17.651], [6.826, 5.106, 23.432], [4.027, 1.601, 23.496], [6.173, 1.6, 19.745], [9.267, 8.603, 23.498], [1.581, 5.101, 23.455], [6.827, 8.611, 23.428], [9.596, 3.348, 21.683], [0.48, 10.31, 17.953], [6.903, 10.26, 19.372], [1.495, 7.163, 15.743], [5.586, 8.698, 19.796], [2.831, 7.008, 17.534], [8.44, 8.857, 16.314], [6.869, 10.362, 21.474], [2.878, 6.852, 23.078], [6.149, 9.83, 17.479], [1.66, 6.814, 19.285], [4.782, 7.076, 14.568], [10.714, 1.6, 21.978], [9.665, 4.775, 17.905], [8.12, 10.353, 23.063], [3.014, 1.654, 19.381], [1.623, 10.353, 21.497], [5.718, 5.098, 19.875], [10.688, 6.997, 17.658], [2.878, 3.35, 23.078], [10.388, 7.261, 14.672], [10.711, 5.1, 21.981], [8.122, 8.486, 19.304], [8.119, 6.852, 23.065], [2.878, 10.352, 23.079], [9.596, 10.351, 21.681], [1.248, 5.102, 15.751], [0.391, 5.15, 19.775], [6.871, 3.351, 21.475], [1.882, 3.215, 19.476], [3.382, 0.735, 15.158], [8.688, 3.079, 18.438], [8.119, 3.349, 23.064], [4.027, 8.602, 23.494], [5.458, 5.104, 21.959], [4.384, 4.989, 17.617], [6.824, 6.854, 19.414], [1.624, 3.346, 21.496], [4.342, 3.353, 21.679], [9.742, 8.802, 18.108], [4.291, 8.453, 18.089], [2.9, 8.546, 19.573], [5.457, 8.606, 21.957], [5.459, 1.604, 21.958], [5.505, 6.806, 17.917], [1.583, 8.603, 23.455], [9.265, 5.099, 23.496], [2.924, 4.972, 19.135], [10.712, 8.602, 21.98], [8.1, 5.523, 18.859], [0.498, 1.623, 19.902], [10.855, 8.48, 19.835], [1.583, 1.604, 23.455], [9.269, 1.599, 23.497], [3.126, 3.46, 16.548], [9.597, 6.852, 21.686], [4.026, 5.104, 23.493], [9.095, 4.625, 16.034], [4.356, 2.763, 14.457], [1.489, 0.848, 14.729], [6.711, 0.492, 11.98], [2.817, 7.007, 14.192], [9.862, 1.521, 18.383], [3.221, 10.16, 17.614], [0.803, 3.439, 17.734], [6.812, 6.456, 14.02], [2.54, 5.93, 12.18], [8.757, 2.76, 14.903], [4.645, 5.527, 15.767], [10.14, 5.356, 14.425], [0.779, 2.426, 15.389], [8.552, 8.072, 13.743], [5.033, 0.895, 12.845], [4.262, 8.646, 15.932]]}, "run_times": ["melt and quench of 2 cells with the learned potential PET-MAD, 64 runs (160 atoms): 3,018 to 5,734 s each on 4 vCPUs (AMD EPYC, Intel Xeon).", "r²SCAN relaxation, 128 runs (160 atoms): 147 to 932 s each on 16 vCPUs (AMD EPYC, Intel Xeon).", "HSE06 single point, 4 runs (160 atoms): 391 to 880 s each on 16 vCPUs (AMD EPYC, Intel Xeon)."]}